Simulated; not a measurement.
{"material": "amorphous Ti₀.₆Mg₀.₄O₁.₆ on 4H-SiC", "family": "amorphous insulators on GaN and silicon carbide", "design": {"channel": "4H-SiC", "host": "Ti", "guest": "Mg", "share": 0.4, "nitrogen": 0}, "what": "one periodic stack of amorphous Ti₀.₆Mg₀.₄O₁.₆ and 4H-SiC(0001), with two interfaces", "formula": "Mg16Ti24C120H24O76Si120", "method": "Quenched from the melt with the learned potential PET-MAD, and partly relaxed in r²SCAN with the channel's inner planes held. The barriers use this stack's line-up, HSE06 edges for the channel, and dielectric-dependent PBE0 edges for the vibrating glass. The channel is two mirrored halves, whose backs are capped with hydrogen and face each other across a gap.", "check_against_measurements": {"summary": "Barriers for holes were compared with 18 photoemission values from three groups, mostly of simple oxides on GaN. A change of insulator within one group's values was 0.63 eV off, against 1.03 eV for predicting no change, but among the metal oxides alone it was hardly better than predicting no change. Barriers for electrons failed the same check (1.6 eV off, no better than no change), and oxynitrides, the interface's own dipole and the other properties are unchecked.", "properties": {"barrier for holes": {"bar": "missed, with an error in a change of 0.63 eV, where 0.5 was allowed and predicting no change gives 1.03", "least_change_taken_as_resolved": "0.65 eV"}}, "failed": {"barrier for electrons": "an error in a change of 1.63 eV, against a bar of 0.50 and 1.60 for predicting no change"}}, "known_limit": "Against 12 measured cases on GaN and SiC, ten of this method's conduction edges were within about 0.8 eV, as often high as low. MgO's was about 3 eV too low, and that of an oxide of Al and Ti 1.5 eV too high. So a change in the barrier for electrons between insulators was no better than predicting none.", "caveats": ["By our own rule, a cell is partly crystallised if its cations' strongest Bragg peak is over half a perfect crystal's. Glassy ones have 0.15 to 0.4 of it, and some lie between.", "The hybrid's gaps of these glasses can miss those of real films by about 2 eV either way. Silica's is 9.9 eV against a measured 8.9 (Afanas'ev and Stesmans, 2000), and MgO's barriers on GaN are 2.3 eV for holes and 0.1 for electrons, against a measured 1.2 and 2.8 (Supardan and colleagues, 2019)."], "quench_ps": 14.4, "partly_crystallised": false, "strongest_bragg_peak_of_the_cations": 0.302, "barriers_ev": {"electrons": -0.202, "holes": 2.246}, "r2scan_gap_at_one_k_point_ev": 1.431, "largest_force_left_ev_angstrom": 0.084, "structure_from_learned_potential": {"lattice_angstrom": [[9.228, 5.328, 0.0], [-9.228, 5.328, 0.0], [0.0, 0.0, 43.138]], "sites_fractional": [["Si", 0.0007, 0.5012, 0.6352], ["Si", 0.1648, 0.8338, 0.6336], ["Si", 0.9898, 0.9933, 0.6365], ["Si", 0.1609, 0.3304, 0.6354], ["Si", 0.3299, 0.6665, 0.6343], ["Si", 0.3286, 0.1649, 0.636], ["Si", 0.4987, 0.4987, 0.6347], ["Si", 0.6622, 0.8309, 0.6355], ["Si", 0.4974, 0.9967, 0.6372], ["Si", 0.6634, 0.3303, 0.6355], ["Si", 0.8277, 0.6615, 0.6359], ["Si", 0.8343, 0.1689, 0.6372], ["C", 0.1648, 0.6668, 0.6195], ["C", 0.3329, 0.0007, 0.6211], ["C", 0.1604, 0.162, 0.6216], ["C", 0.3306, 0.4981, 0.6214], ["C", 0.4974, 0.8318, 0.6206], ["C", 0.497, 0.3306, 0.6208], ["C", 0.6649, 0.6662, 0.6204], ["C", 0.8286, 0.9998, 0.6212], ["C", 0.6651, 0.1648, 0.6221], ["C", 0.8309, 0.4971, 0.6211], ["C", 0.9949, 0.8299, 0.6213], ["C", 0.9971, 0.3333, 0.6206], ["Si", 0.1664, 0.6666, 0.5764], ["Si", 0.3338, 0.0005, 0.5773], ["Si", 0.1652, 0.1654, 0.5775], ["Si", 0.3329, 0.4997, 0.5772], ["Si", 0.4998, 0.8334, 0.5771], ["Si", 0.4995, 0.3326, 0.577], ["Si", 0.6666, 0.6668, 0.577], ["Si", 0.8324, 0.0003, 0.5774], ["Si", 0.6665, 0.1663, 0.5777], ["Si", 0.8329, 0.4993, 0.5772], ["Si", 0.9986, 0.8326, 0.5772], ["Si", 0.9991, 0.333, 0.5771], ["C", 0.1667, 0.5, 0.5624], ["C", 0.3333, 0.8333, 0.5624], ["C", 0.1667, 1.0, 0.5624], ["C", 0.3333, 0.3333, 0.5624], ["C", 0.5, 0.6667, 0.5624], ["C", 0.5, 0.1667, 0.5624], ["C", 0.6667, 0.5, 0.5624], ["C", 0.8333, 0.8333, 0.5624], ["C", 0.6667, 1.0, 0.5624], ["C", 0.8333, 0.3333, 0.5624], ["C", 0.0, 0.6667, 0.5624], ["C", 0.0, 0.1667, 0.5624], ["Si", 0.1667, 0.5, 0.5185], ["Si", 0.3333, 0.8333, 0.5185], ["Si", 0.1667, 1.0, 0.5185], ["Si", 0.3333, 0.3333, 0.5185], ["Si", 0.5, 0.6667, 0.5185], ["Si", 0.5, 0.1667, 0.5185], ["Si", 0.6667, 0.5, 0.5185], ["Si", 0.8333, 0.8333, 0.5185], ["Si", 0.6667, 1.0, 0.5185], ["Si", 0.8333, 0.3333, 0.5185], ["Si", 0.0, 0.6667, 0.5185], ["Si", 0.0, 0.1667, 0.5185], ["C", 0.1667, 0.6667, 0.5039], ["C", 0.3333, 0.0, 0.5039], ["C", 0.1667, 0.1667, 0.5039], ["C", 0.3333, 0.5, 0.5039], ["C", 0.5, 0.8333, 0.5039], ["C", 0.5, 0.3333, 0.5039], ["C", 0.6667, 0.6667, 0.5039], ["C", 0.8333, 0.0, 0.5039], ["C", 0.6667, 0.1667, 0.5039], ["C", 0.8333, 0.5, 0.5039], ["C", 0.0, 0.8333, 0.5039], ["C", 0.0, 0.3333, 0.5039], ["Si", 0.1667, 0.6667, 0.4601], ["Si", 0.3333, 0.0, 0.4601], ["Si", 0.1667, 0.1667, 0.4601], ["Si", 0.3333, 0.5, 0.4601], ["Si", 0.5, 0.8333, 0.4601], ["Si", 0.5, 0.3333, 0.4601], ["Si", 0.6667, 0.6667, 0.4601], ["Si", 0.8333, 0.0, 0.4601], ["Si", 0.6667, 0.1667, 0.4601], ["Si", 0.8333, 0.5, 0.4601], ["Si", 0.0, 0.8333, 0.4601], ["Si", 0.0, 0.3333, 0.4601], ["C", 1.0, 0.5, 0.4457], ["C", 0.1667, 0.8333, 0.4457], ["C", 0.0, 0.0, 0.4457], ["C", 0.1667, 0.3333, 0.4457], ["C", 0.3333, 0.6667, 0.4457], ["C", 0.3333, 0.1667, 0.4457], ["C", 0.5, 0.5, 0.4457], ["C", 0.6667, 0.8333, 0.4457], ["C", 0.5, 1.0, 0.4457], ["C", 0.6667, 0.3333, 0.4457], ["C", 0.8333, 0.6667, 0.4457], ["C", 0.8333, 0.1667, 0.4457], ["Si", 1.0, 0.5, 0.4018], ["Si", 0.1667, 0.8333, 0.4018], ["Si", 0.0, 0.0, 0.4018], ["Si", 0.1667, 0.3333, 0.4018], ["Si", 0.3333, 0.6667, 0.4018], ["Si", 0.3333, 0.1667, 0.4018], ["Si", 0.5, 0.5, 0.4018], ["Si", 0.6667, 0.8333, 0.4018], ["Si", 0.5, 1.0, 0.4018], ["Si", 0.6667, 0.3333, 0.4018], ["Si", 0.8333, 0.6667, 0.4018], ["Si", 0.8333, 0.1667, 0.4018], ["C", 0.1667, 0.6667, 0.3872], ["C", 0.3333, 0.0, 0.3872], ["C", 0.1667, 0.1667, 0.3872], ["C", 0.3333, 0.5, 0.3872], ["C", 0.5, 0.8333, 0.3872], ["C", 0.5, 0.3333, 0.3872], ["C", 0.6667, 0.6667, 0.3872], ["C", 0.8333, 0.0, 0.3872], ["C", 0.6667, 0.1667, 0.3872], ["C", 0.8333, 0.5, 0.3872], ["C", 0.0, 0.8333, 0.3872], ["C", 0.0, 0.3333, 0.3872], ["H", 0.1667, 0.6667, 0.3624], ["H", 0.3333, 0.0, 0.3624], ["H", 0.1667, 0.1667, 0.3624], ["H", 0.3333, 0.5, 0.3624], ["H", 0.5, 0.8333, 0.3624], ["H", 0.5, 0.3333, 0.3624], ["H", 0.6667, 0.6667, 0.3624], ["H", 0.8333, 0.0, 0.3624], ["H", 0.6667, 0.1667, 0.3624], ["H", 0.8333, 0.5, 0.3624], ["H", 0.0, 0.8333, 0.3624], ["H", 0.0, 0.3333, 0.3624], ["Si", 0.003, 0.5046, 0.9983], ["Si", 0.1694, 0.8384, 0.999], ["Si", 0.0061, 0.0062, 0.9984], ["Si", 0.1708, 0.3394, 0.9995], ["Si", 0.3334, 0.6732, 0.9998], ["Si", 0.3338, 0.1717, 0.9988], ["Si", 0.5055, 0.5105, 0.9984], ["Si", 0.6702, 0.8398, 0.9996], ["Si", 0.5005, 0.0035, 0.0002], ["Si", 0.6688, 0.3361, 0.0087], ["Si", 0.8357, 0.6745, 0.9976], ["Si", 0.843, 0.1762, 0.9995], ["C", 0.1657, 0.6704, 0.0144], ["C", 0.3351, 0.0058, 0.0143], ["C", 0.1704, 0.1726, 0.0146], ["C", 0.3381, 0.5061, 0.014], ["C", 0.5021, 0.838, 0.0147], ["C", 0.502, 0.3392, 0.0136], ["C", 0.6706, 0.6723, 0.014], ["C", 0.8381, 0.0067, 0.014], ["C", 0.671, 0.1699, 0.015], ["C", 0.8358, 0.5056, 0.0134], ["C", 0.0015, 0.8366, 0.0138], ["C", 0.0048, 0.3413, 0.0146], ["Si", 0.1664, 0.667, 0.058], ["Si", 0.3327, 0.0003, 0.058], ["Si", 0.1668, 0.1671, 0.058], ["Si", 0.3343, 0.5014, 0.0578], ["Si", 0.5, 0.8337, 0.0582], ["Si", 0.4991, 0.3343, 0.0589], ["Si", 0.6674, 0.6682, 0.0579], ["Si", 0.8347, 0.0012, 0.0578], ["Si", 0.6675, 0.1661, 0.0592], ["Si", 0.835, 0.5023, 0.0587], ["Si", 0.0001, 0.8342, 0.0576], ["Si", 0.0013, 0.3347, 0.0581], ["C", 0.1667, 0.5, 0.0728], ["C", 0.3333, 0.8333, 0.0728], ["C", 0.1667, 1.0, 0.0728], ["C", 0.3333, 0.3333, 0.0728], ["C", 0.5, 0.6667, 0.0728], ["C", 0.5, 0.1667, 0.0728], ["C", 0.6667, 0.5, 0.0728], ["C", 0.8333, 0.8333, 0.0728], ["C", 0.6667, 1.0, 0.0728], ["C", 0.8333, 0.3333, 0.0728], ["C", 0.0, 0.6667, 0.0728], ["C", 0.0, 0.1667, 0.0728], ["Si", 0.1667, 0.5, 0.1167], ["Si", 0.3333, 0.8333, 0.1167], ["Si", 0.1667, 1.0, 0.1167], ["Si", 0.3333, 0.3333, 0.1167], ["Si", 0.5, 0.6667, 0.1167], ["Si", 0.5, 0.1667, 0.1167], ["Si", 0.6667, 0.5, 0.1167], ["Si", 0.8333, 0.8333, 0.1167], ["Si", 0.6667, 1.0, 0.1167], ["Si", 0.8333, 0.3333, 0.1167], ["Si", 0.0, 0.6667, 0.1167], ["Si", 0.0, 0.1667, 0.1167], ["C", 0.1667, 0.6667, 0.1314], ["C", 0.3333, 0.0, 0.1314], ["C", 0.1667, 0.1667, 0.1314], ["C", 0.3333, 0.5, 0.1314], ["C", 0.5, 0.8333, 0.1314], ["C", 0.5, 0.3333, 0.1314], ["C", 0.6667, 0.6667, 0.1314], ["C", 0.8333, 0.0, 0.1314], ["C", 0.6667, 0.1667, 0.1314], ["C", 0.8333, 0.5, 0.1314], ["C", 0.0, 0.8333, 0.1314], ["C", 0.0, 0.3333, 0.1314], ["Si", 0.1667, 0.6667, 0.1751], ["Si", 0.3333, 0.0, 0.1751], ["Si", 0.1667, 0.1667, 0.1751], ["Si", 0.3333, 0.5, 0.1751], ["Si", 0.5, 0.8333, 0.1751], ["Si", 0.5, 0.3333, 0.1751], ["Si", 0.6667, 0.6667, 0.1751], ["Si", 0.8333, 0.0, 0.1751], ["Si", 0.6667, 0.1667, 0.1751], ["Si", 0.8333, 0.5, 0.1751], ["Si", 0.0, 0.8333, 0.1751], ["Si", 0.0, 0.3333, 0.1751], ["C", 1.0, 0.5, 0.1896], ["C", 0.1667, 0.8333, 0.1896], ["C", 0.0, 0.0, 0.1896], ["C", 0.1667, 0.3333, 0.1896], ["C", 0.3333, 0.6667, 0.1896], ["C", 0.3333, 0.1667, 0.1896], ["C", 0.5, 0.5, 0.1896], ["C", 0.6667, 0.8333, 0.1896], ["C", 0.5, 1.0, 0.1896], ["C", 0.6667, 0.3333, 0.1896], ["C", 0.8333, 0.6667, 0.1896], ["C", 0.8333, 0.1667, 0.1896], ["Si", 1.0, 0.5, 0.2335], ["Si", 0.1667, 0.8333, 0.2335], ["Si", 0.0, 0.0, 0.2335], ["Si", 0.1667, 0.3333, 0.2335], ["Si", 0.3333, 0.6667, 0.2335], ["Si", 0.3333, 0.1667, 0.2335], ["Si", 0.5, 0.5, 0.2335], ["Si", 0.6667, 0.8333, 0.2335], ["Si", 0.5, 1.0, 0.2335], ["Si", 0.6667, 0.3333, 0.2335], ["Si", 0.8333, 0.6667, 0.2335], ["Si", 0.8333, 0.1667, 0.2335], ["C", 0.1667, 0.6667, 0.2481], ["C", 0.3333, 0.0, 0.2481], ["C", 0.1667, 0.1667, 0.2481], ["C", 0.3333, 0.5, 0.2481], ["C", 0.5, 0.8333, 0.2481], ["C", 0.5, 0.3333, 0.2481], ["C", 0.6667, 0.6667, 0.2481], ["C", 0.8333, 0.0, 0.2481], ["C", 0.6667, 0.1667, 0.2481], ["C", 0.8333, 0.5, 0.2481], ["C", 0.0, 0.8333, 0.2481], ["C", 0.0, 0.3333, 0.2481], ["H", 0.1667, 0.6667, 0.2729], ["H", 0.3333, 0.0, 0.2729], ["H", 0.1667, 0.1667, 0.2729], ["H", 0.3333, 0.5, 0.2729], ["H", 0.5, 0.8333, 0.2729], ["H", 0.5, 0.3333, 0.2729], ["H", 0.6667, 0.6667, 0.2729], ["H", 0.8333, 0.0, 0.2729], ["H", 0.6667, 0.1667, 0.2729], ["H", 0.8333, 0.5, 0.2729], ["H", 0.0, 0.8333, 0.2729], ["H", 0.0, 0.3333, 0.2729], ["O", 0.8384, 0.1391, 0.7826], ["Ti", 0.4791, 0.7822, 0.7047], ["Ti", 0.6485, 0.2108, 0.8888], ["Ti", 0.3515, 0.8959, 0.8254], ["Ti", 0.8175, 0.9176, 0.7053], ["O", 0.5048, 0.992, 0.6746], ["O", 0.6741, 0.2143, 0.7439], ["O", 0.6847, 0.8745, 0.86], ["O", 0.3149, 0.8951, 0.7803], ["O", 0.2551, 0.5922, 0.7767], ["O", 0.1453, 0.3247, 0.6725], ["Ti", 0.8729, 0.3493, 0.7696], ["O", 0.2566, 0.2305, 0.8554], ["O", 0.8651, 0.8761, 0.9074], ["Ti", 0.9045, 0.3873, 0.8522], ["Mg", 0.3404, 0.4849, 0.752], ["Mg", 0.0199, 0.8591, 0.9323], ["O", 0.4881, 0.3648, 0.724], ["O", 0.5494, 0.0355, 0.807], ["Ti", 0.8658, 0.9236, 0.8679], ["O", 0.6433, 0.945, 0.723], ["O", 0.6072, 0.5935, 0.8387], ["O", 0.512, 0.4954, 0.6723], ["O", 0.6425, 0.8364, 0.7935], ["O", 0.7404, 0.2028, 0.8468], ["Mg", 0.3721, 0.3653, 0.818], ["O", 0.021, 0.5204, 0.673], ["O", 0.1682, 0.3397, 0.962], ["O", 0.8881, 0.7754, 0.8498], ["O", 0.3948, 0.1341, 0.7459], ["O", 0.1725, 0.9156, 0.8378], ["Ti", 0.7293, 0.5551, 0.8621], ["O", 0.3023, 0.7575, 0.7264], ["Ti", 0.181, 0.71, 0.7643], ["O", 0.1984, 0.0342, 0.9061], ["O", 0.707, 0.3441, 0.7926], ["O", 0.5129, 0.5173, 0.9604], ["O", 0.9762, 0.3686, 0.8098], ["O", 0.1661, 0.8315, 0.6716], ["O", 0.3307, 0.8529, 0.9111], ["Mg", 0.8612, 0.5364, 0.9283], ["O", 0.32, 0.6732, 0.9626], ["Ti", 0.3002, 0.1959, 0.7145], ["Mg", 0.3635, 0.0274, 0.9364], ["Mg", 0.686, 0.7174, 0.9297], ["O", 0.4934, 0.5052, 0.7818], ["O", 0.8363, 0.3669, 0.8971], ["O", 0.8447, 0.1876, 0.9619], ["Ti", 0.0125, 0.173, 0.8008], ["O", 0.8147, 0.6716, 0.7921], ["O", 0.8352, 0.6727, 0.9596], ["Ti", 0.155, 0.6866, 0.6941], ["Ti", 0.1891, 0.6923, 0.9281], ["O", 0.3238, 0.6771, 0.6724], ["O", 0.8224, 0.7833, 0.731], ["Mg", 0.1703, 0.1808, 0.9358], ["O", 0.6537, 0.8231, 0.6738], ["O", 0.9386, 0.0857, 0.8382], ["O", 0.048, 0.6931, 0.7271], ["O", 0.1923, 0.3457, 0.7973], ["Mg", 0.6824, 0.0173, 0.9442], ["Ti", 0.2103, 0.0116, 0.7682], ["Mg", 0.6382, 0.0002, 0.7659], ["Ti", 0.6419, 0.6694, 0.797], ["O", 0.0253, 0.0111, 0.9613], ["O", 0.0339, 0.6951, 0.9118], ["O", 0.3228, 0.1671, 0.6739], ["O", 0.9288, 0.0849, 0.7255], ["O", 0.4364, 0.0755, 0.8559], ["O", 0.9682, 0.5483, 0.7736], ["O", 0.3256, 0.5045, 0.8427], ["Ti", 0.5661, 0.3013, 0.7572], ["O", 0.8043, 0.6355, 0.6736], ["O", 0.414, 0.8021, 0.8479], ["O", 0.436, 0.2284, 0.7998], ["O", 0.9808, 0.3628, 0.7345], ["O", 0.103, 0.075, 0.7888], ["O", 0.6603, 0.3323, 0.6746], ["Ti", 0.2008, 0.3635, 0.8824], ["O", 0.6505, 0.0543, 0.9025], ["O", 0.5247, 0.2189, 0.9151], ["O", 0.0859, 0.4377, 0.8596], ["O", 0.9566, 0.9691, 0.6737], ["Mg", 0.4961, 0.8638, 0.8914], ["O", 0.0625, 0.8118, 0.7779], ["Ti", 0.0294, 0.261, 0.7081], ["O", 0.5132, 0.6965, 0.9056], ["Mg", 0.3649, 0.553, 0.935], ["O", 0.7393, 0.4932, 0.7365], ["O", 0.052, 0.2249, 0.9026], ["O", 0.1598, 0.6897, 0.8179], ["Mg", 0.7152, 0.0143, 0.8259], ["O", 0.1855, 0.5222, 0.9126], ["Mg", 0.4986, 0.6705, 0.8604], ["Ti", 0.6515, 0.4832, 0.6951], ["O", 0.8433, 0.1791, 0.6756], ["O", 0.673, 0.8453, 0.9622], ["Mg", 0.4991, 0.376, 0.9282], ["O", 0.1784, 0.8449, 0.9611], ["O", 0.1506, 0.016, 0.7304], ["O", 0.3372, 0.3789, 0.9096], ["O", 0.4757, 0.6446, 0.7249], ["Mg", 0.6642, 0.1369, 0.6999], ["Ti", 0.8864, 0.6708, 0.7501], ["Ti", 0.0039, 0.7362, 0.8199], ["O", 0.3419, 0.1852, 0.9611], ["Mg", 0.0096, 0.3448, 0.9351], ["O", 0.9906, 0.5016, 0.9602], ["Ti", 0.1858, 0.5064, 0.8169], ["Ti", 0.2614, 0.0709, 0.8668], ["O", 0.6966, 0.5465, 0.9038], ["Ti", 0.5783, 0.2177, 0.8216], ["O", 0.8961, 0.553, 0.843], ["O", 0.5128, 0.017, 0.9631], ["O", 0.211, 0.3003, 0.7281], ["O", 0.6229, 0.3566, 0.8556]]}, "structure_after_r2scan": {"lattice_angstrom": [[9.228, 5.328, 0.0], [-9.228, 5.328, 0.0], [0.0, 0.0, 43.138]], "sites_fractional": [["Si", 0.0015, 0.5001, 0.6349], ["Si", 0.1654, 0.8323, 0.6338], ["Si", 0.9912, 0.9921, 0.636], ["Si", 0.1618, 0.3295, 0.6354], ["Si", 0.3313, 0.6656, 0.6341], ["Si", 0.3291, 0.1635, 0.6359], ["Si", 0.4991, 0.497, 0.6346], ["Si", 0.663, 0.8295, 0.6352], ["Si", 0.4983, 0.9956, 0.6372], ["Si", 0.664, 0.3295, 0.6352], ["Si", 0.8279, 0.6599, 0.6357], ["Si", 0.8351, 0.1676, 0.637], ["C", 0.1658, 0.666, 0.6195], ["C", 0.3333, 0.9993, 0.6214], ["C", 0.1613, 0.1613, 0.6217], ["C", 0.3311, 0.4969, 0.6215], ["C", 0.4984, 0.831, 0.6206], ["C", 0.4972, 0.3293, 0.6207], ["C", 0.6651, 0.6648, 0.6204], ["C", 0.8295, 0.9986, 0.6213], ["C", 0.6659, 0.164, 0.6222], ["C", 0.8318, 0.4963, 0.6211], ["C", 0.9957, 0.8285, 0.6214], ["C", 0.9981, 0.3323, 0.6206], ["Si", 0.1666, 0.6665, 0.5764], ["Si", 0.3338, 0.0002, 0.5773], ["Si", 0.1653, 0.1653, 0.5774], ["Si", 0.3329, 0.4994, 0.5772], ["Si", 0.4999, 0.8332, 0.577], ["Si", 0.4994, 0.3322, 0.577], ["Si", 0.6666, 0.6665, 0.5769], ["Si", 0.8325, 0.0001, 0.5773], ["Si", 0.6667, 0.1661, 0.5777], ["Si", 0.8331, 0.4992, 0.5771], ["Si", 0.9988, 0.8323, 0.5772], ["Si", 0.9992, 0.3329, 0.5771], ["C", 0.1667, 0.5, 0.5624], ["C", 0.3333, 0.8333, 0.5624], ["C", 0.1667, 1.0, 0.5624], ["C", 0.3333, 0.3333, 0.5624], ["C", 0.5, 0.6667, 0.5624], ["C", 0.5, 0.1667, 0.5624], ["C", 0.6667, 0.5, 0.5624], ["C", 0.8333, 0.8333, 0.5624], ["C", 0.6667, 1.0, 0.5624], ["C", 0.8333, 0.3333, 0.5624], ["C", 0.0, 0.6667, 0.5624], ["C", 0.0, 0.1667, 0.5624], ["Si", 0.1667, 0.5, 0.5185], ["Si", 0.3333, 0.8333, 0.5185], ["Si", 0.1667, 1.0, 0.5185], ["Si", 0.3333, 0.3333, 0.5185], ["Si", 0.5, 0.6667, 0.5185], ["Si", 0.5, 0.1667, 0.5185], ["Si", 0.6667, 0.5, 0.5185], ["Si", 0.8333, 0.8333, 0.5185], ["Si", 0.6667, 1.0, 0.5185], ["Si", 0.8333, 0.3333, 0.5185], ["Si", 0.0, 0.6667, 0.5185], ["Si", 0.0, 0.1667, 0.5185], ["C", 0.1667, 0.6667, 0.5039], ["C", 0.3333, 0.0, 0.5039], ["C", 0.1667, 0.1667, 0.5039], ["C", 0.3333, 0.5, 0.5039], ["C", 0.5, 0.8333, 0.5039], ["C", 0.5, 0.3333, 0.5039], ["C", 0.6667, 0.6667, 0.5039], ["C", 0.8333, 0.0, 0.5039], ["C", 0.6667, 0.1667, 0.5039], ["C", 0.8333, 0.5, 0.5039], ["C", 0.0, 0.8333, 0.5039], ["C", 0.0, 0.3333, 0.5039], ["Si", 0.1667, 0.6667, 0.4601], ["Si", 0.3333, 0.0, 0.4601], ["Si", 0.1667, 0.1667, 0.4601], ["Si", 0.3333, 0.5, 0.4601], ["Si", 0.5, 0.8333, 0.4601], ["Si", 0.5, 0.3333, 0.4601], ["Si", 0.6667, 0.6667, 0.4601], ["Si", 0.8333, 0.0, 0.4601], ["Si", 0.6667, 0.1667, 0.4601], ["Si", 0.8333, 0.5, 0.4601], ["Si", 0.0, 0.8333, 0.4601], ["Si", 0.0, 0.3333, 0.4601], ["C", 1.0, 0.5, 0.4457], ["C", 0.1667, 0.8333, 0.4457], ["C", 0.0, 0.0, 0.4457], ["C", 0.1667, 0.3333, 0.4457], ["C", 0.3333, 0.6667, 0.4457], ["C", 0.3333, 0.1667, 0.4457], ["C", 0.5, 0.5, 0.4457], ["C", 0.6667, 0.8333, 0.4457], ["C", 0.5, 1.0, 0.4457], ["C", 0.6667, 0.3333, 0.4457], ["C", 0.8333, 0.6667, 0.4457], ["C", 0.8333, 0.1667, 0.4457], ["Si", 1.0, 0.5, 0.4018], ["Si", 0.1667, 0.8333, 0.4018], ["Si", 0.0, 0.0, 0.4018], ["Si", 0.1667, 0.3333, 0.4018], ["Si", 0.3333, 0.6667, 0.4018], ["Si", 0.3333, 0.1667, 0.4018], ["Si", 0.5, 0.5, 0.4018], ["Si", 0.6667, 0.8333, 0.4018], ["Si", 0.5, 1.0, 0.4018], ["Si", 0.6667, 0.3333, 0.4018], ["Si", 0.8333, 0.6667, 0.4018], ["Si", 0.8333, 0.1667, 0.4018], ["C", 0.1667, 0.6667, 0.3872], ["C", 0.3333, 0.0, 0.3872], ["C", 0.1667, 0.1667, 0.3872], ["C", 0.3333, 0.5, 0.3872], ["C", 0.5, 0.8333, 0.3872], ["C", 0.5, 0.3333, 0.3872], ["C", 0.6667, 0.6667, 0.3872], ["C", 0.8333, 0.0, 0.3872], ["C", 0.6667, 0.1667, 0.3872], ["C", 0.8333, 0.5, 0.3872], ["C", 0.0, 0.8333, 0.3872], ["C", 0.0, 0.3333, 0.3872], ["H", 0.1667, 0.6667, 0.3624], ["H", 0.3333, 0.0, 0.3624], ["H", 0.1667, 0.1667, 0.3624], ["H", 0.3333, 0.5, 0.3624], ["H", 0.5, 0.8333, 0.3624], ["H", 0.5, 0.3333, 0.3624], ["H", 0.6667, 0.6667, 0.3624], ["H", 0.8333, 0.0, 0.3624], ["H", 0.6667, 0.1667, 0.3624], ["H", 0.8333, 0.5, 0.3624], ["H", 0.0, 0.8333, 0.3624], ["H", 0.0, 0.3333, 0.3624], ["Si", 0.002, 0.5015, 0.9985], ["Si", 0.1684, 0.8354, 0.9991], ["Si", 0.0045, 0.0028, 0.9986], ["Si", 0.1696, 0.3362, 0.9995], ["Si", 0.3322, 0.6699, 0.9997], ["Si", 0.3334, 0.1687, 0.999], ["Si", 0.5045, 0.507, 0.9987], ["Si", 0.6687, 0.8361, 0.9996], ["Si", 0.4997, 0.0008, 0.0002], ["Si", 0.6681, 0.3339, 0.0085], ["Si", 0.8345, 0.6712, 0.9981], ["Si", 0.8413, 0.1731, 0.9995], ["C", 0.1653, 0.6681, 0.0143], ["C", 0.3343, 0.003, 0.0142], ["C", 0.1693, 0.1698, 0.0144], ["C", 0.3368, 0.5033, 0.0138], ["C", 0.501, 0.8351, 0.0146], ["C", 0.5012, 0.3366, 0.0138], ["C", 0.6695, 0.6695, 0.0141], ["C", 0.8368, 0.0037, 0.0138], ["C", 0.6698, 0.1678, 0.0149], ["C", 0.8352, 0.5033, 0.0135], ["C", 0.0009, 0.8342, 0.0138], ["C", 0.0039, 0.3382, 0.0145], ["Si", 0.1663, 0.6666, 0.0579], ["Si", 0.3325, 0.9997, 0.058], ["Si", 0.1666, 0.1665, 0.0579], ["Si", 0.3341, 0.5009, 0.0578], ["Si", 0.4996, 0.833, 0.058], ["Si", 0.4992, 0.3337, 0.0589], ["Si", 0.6672, 0.6677, 0.0579], ["Si", 0.8345, 0.0007, 0.0577], ["Si", 0.6672, 0.1659, 0.0592], ["Si", 0.8345, 0.5013, 0.0588], ["Si", 0.9998, 0.8336, 0.0576], ["Si", 0.0013, 0.3342, 0.0581], ["C", 0.1667, 0.5, 0.0728], ["C", 0.3333, 0.8333, 0.0728], ["C", 0.1667, 1.0, 0.0728], ["C", 0.3333, 0.3333, 0.0728], ["C", 0.5, 0.6667, 0.0728], ["C", 0.5, 0.1667, 0.0728], ["C", 0.6667, 0.5, 0.0728], ["C", 0.8333, 0.8333, 0.0728], ["C", 0.6667, 1.0, 0.0728], ["C", 0.8333, 0.3333, 0.0728], ["C", 0.0, 0.6667, 0.0728], ["C", 0.0, 0.1667, 0.0728], ["Si", 0.1667, 0.5, 0.1167], ["Si", 0.3333, 0.8333, 0.1167], ["Si", 0.1667, 1.0, 0.1167], ["Si", 0.3333, 0.3333, 0.1167], ["Si", 0.5, 0.6667, 0.1167], ["Si", 0.5, 0.1667, 0.1167], ["Si", 0.6667, 0.5, 0.1167], ["Si", 0.8333, 0.8333, 0.1167], ["Si", 0.6667, 1.0, 0.1167], ["Si", 0.8333, 0.3333, 0.1167], ["Si", 0.0, 0.6667, 0.1167], ["Si", 0.0, 0.1667, 0.1167], ["C", 0.1667, 0.6667, 0.1314], ["C", 0.3333, 0.0, 0.1314], ["C", 0.1667, 0.1667, 0.1314], ["C", 0.3333, 0.5, 0.1314], ["C", 0.5, 0.8333, 0.1314], ["C", 0.5, 0.3333, 0.1314], ["C", 0.6667, 0.6667, 0.1314], ["C", 0.8333, 0.0, 0.1314], ["C", 0.6667, 0.1667, 0.1314], ["C", 0.8333, 0.5, 0.1314], ["C", 0.0, 0.8333, 0.1314], ["C", 0.0, 0.3333, 0.1314], ["Si", 0.1667, 0.6667, 0.1751], ["Si", 0.3333, 0.0, 0.1751], ["Si", 0.1667, 0.1667, 0.1751], ["Si", 0.3333, 0.5, 0.1751], ["Si", 0.5, 0.8333, 0.1751], ["Si", 0.5, 0.3333, 0.1751], ["Si", 0.6667, 0.6667, 0.1751], ["Si", 0.8333, 0.0, 0.1751], ["Si", 0.6667, 0.1667, 0.1751], ["Si", 0.8333, 0.5, 0.1751], ["Si", 0.0, 0.8333, 0.1751], ["Si", 0.0, 0.3333, 0.1751], ["C", 1.0, 0.5, 0.1896], ["C", 0.1667, 0.8333, 0.1896], ["C", 0.0, 0.0, 0.1896], ["C", 0.1667, 0.3333, 0.1896], ["C", 0.3333, 0.6667, 0.1896], ["C", 0.3333, 0.1667, 0.1896], ["C", 0.5, 0.5, 0.1896], ["C", 0.6667, 0.8333, 0.1896], ["C", 0.5, 1.0, 0.1896], ["C", 0.6667, 0.3333, 0.1896], ["C", 0.8333, 0.6667, 0.1896], ["C", 0.8333, 0.1667, 0.1896], ["Si", 1.0, 0.5, 0.2335], ["Si", 0.1667, 0.8333, 0.2335], ["Si", 0.0, 0.0, 0.2335], ["Si", 0.1667, 0.3333, 0.2335], ["Si", 0.3333, 0.6667, 0.2335], ["Si", 0.3333, 0.1667, 0.2335], ["Si", 0.5, 0.5, 0.2335], ["Si", 0.6667, 0.8333, 0.2335], ["Si", 0.5, 1.0, 0.2335], ["Si", 0.6667, 0.3333, 0.2335], ["Si", 0.8333, 0.6667, 0.2335], ["Si", 0.8333, 0.1667, 0.2335], ["C", 0.1667, 0.6667, 0.2481], ["C", 0.3333, 0.0, 0.2481], ["C", 0.1667, 0.1667, 0.2481], ["C", 0.3333, 0.5, 0.2481], ["C", 0.5, 0.8333, 0.2481], ["C", 0.5, 0.3333, 0.2481], ["C", 0.6667, 0.6667, 0.2481], ["C", 0.8333, 0.0, 0.2481], ["C", 0.6667, 0.1667, 0.2481], ["C", 0.8333, 0.5, 0.2481], ["C", 0.0, 0.8333, 0.2481], ["C", 0.0, 0.3333, 0.2481], ["H", 0.1667, 0.6667, 0.2729], ["H", 0.3333, 0.0, 0.2729], ["H", 0.1667, 0.1667, 0.2729], ["H", 0.3333, 0.5, 0.2729], ["H", 0.5, 0.8333, 0.2729], ["H", 0.5, 0.3333, 0.2729], ["H", 0.6667, 0.6667, 0.2729], ["H", 0.8333, 0.0, 0.2729], ["H", 0.6667, 0.1667, 0.2729], ["H", 0.8333, 0.5, 0.2729], ["H", 0.0, 0.8333, 0.2729], ["H", 0.0, 0.3333, 0.2729], ["O", 0.8352, 0.1268, 0.7828], ["Ti", 0.4815, 0.7755, 0.7048], ["Ti", 0.6475, 0.1982, 0.8894], ["Ti", 0.3491, 0.8803, 0.8258], ["Ti", 0.8216, 0.9111, 0.7046], ["O", 0.5058, 0.989, 0.6745], ["O", 0.6767, 0.2115, 0.7425], ["O", 0.6825, 0.856, 0.8601], ["O", 0.3156, 0.8807, 0.7803], ["O", 0.2532, 0.573, 0.7764], ["O", 0.1466, 0.3231, 0.6727], ["Ti", 0.8721, 0.339, 0.7699], ["O", 0.2528, 0.2146, 0.8559], ["O", 0.8591, 0.859, 0.9078], ["Ti", 0.9012, 0.3697, 0.8523], ["Mg", 0.3499, 0.4778, 0.7502], ["Mg", 0.0145, 0.8482, 0.9335], ["O", 0.4872, 0.3573, 0.7244], ["O", 0.5488, 0.0215, 0.8073], ["Ti", 0.8624, 0.9052, 0.8684], ["O", 0.6427, 0.9385, 0.7233], ["O", 0.6034, 0.5742, 0.8398], ["O", 0.512, 0.492, 0.6723], ["O", 0.6425, 0.8219, 0.7942], ["O", 0.7392, 0.1861, 0.8477], ["Mg", 0.3701, 0.3521, 0.8186], ["O", 0.0228, 0.518, 0.6729], ["O", 0.1675, 0.3355, 0.9618], ["O", 0.885, 0.7577, 0.8501], ["O", 0.3942, 0.1267, 0.7467], ["O", 0.1701, 0.8991, 0.8382], ["Ti", 0.7288, 0.5395, 0.8631], ["O", 0.3038, 0.7444, 0.7267], ["Ti", 0.1814, 0.6949, 0.7646], ["O", 0.1937, 0.0221, 0.9064], ["O", 0.7044, 0.3292, 0.7925], ["O", 0.5115, 0.5101, 0.9605], ["O", 0.9725, 0.3568, 0.8099], ["O", 0.1664, 0.8274, 0.672], ["O", 0.3253, 0.842, 0.9108], ["Mg", 0.8589, 0.5278, 0.9294], ["O", 0.317, 0.6654, 0.9624], ["Ti", 0.2994, 0.1873, 0.7147], ["Mg", 0.3577, 0.0151, 0.9368], ["Mg", 0.6785, 0.7023, 0.9313], ["O", 0.4919, 0.4932, 0.7823], ["O", 0.8349, 0.3532, 0.8982], ["O", 0.8421, 0.1825, 0.9619], ["Ti", 0.0079, 0.1549, 0.8006], ["O", 0.8138, 0.6592, 0.7924], ["O", 0.8334, 0.6665, 0.9599], ["Ti", 0.1569, 0.6821, 0.6938], ["Ti", 0.1843, 0.6812, 0.9281], ["O", 0.3261, 0.675, 0.6723], ["O", 0.8292, 0.7789, 0.7308], ["Mg", 0.1671, 0.1719, 0.9364], ["O", 0.657, 0.8224, 0.6737], ["O", 0.9348, 0.066, 0.8379], ["O", 0.051, 0.6827, 0.728], ["O", 0.1864, 0.3266, 0.7992], ["Mg", 0.6805, 0.0106, 0.9446], ["Ti", 0.2089, 0.9976, 0.7676], ["Mg", 0.6378, 0.9828, 0.7668], ["Ti", 0.6403, 0.6541, 0.7985], ["O", 0.0223, 0.005, 0.9614], ["O", 0.0295, 0.685, 0.912], ["O", 0.323, 0.1641, 0.674], ["O", 0.9287, 0.0788, 0.7252], ["O", 0.4332, 0.06, 0.8557], ["O", 0.9671, 0.5374, 0.7745], ["O", 0.3249, 0.4928, 0.8429], ["Ti", 0.569, 0.2929, 0.7566], ["O", 0.8035, 0.6335, 0.6736], ["O", 0.4147, 0.7896, 0.8484], ["O", 0.4333, 0.2161, 0.8012], ["O", 0.9816, 0.3546, 0.7348], ["O", 0.0999, 0.0604, 0.7876], ["O", 0.6609, 0.3328, 0.6743], ["Ti", 0.1967, 0.345, 0.8822], ["O", 0.6465, 0.0392, 0.9025], ["O", 0.5165, 0.2031, 0.9143], ["O", 0.0817, 0.4147, 0.8594], ["O", 0.9597, 0.967, 0.6735], ["Mg", 0.4907, 0.8481, 0.8925], ["O", 0.0625, 0.7989, 0.7786], ["Ti", 0.0272, 0.2545, 0.7074], ["O", 0.5072, 0.6807, 0.9063], ["Mg", 0.3563, 0.5377, 0.9355], ["O", 0.7384, 0.489, 0.7367], ["O", 0.0479, 0.212, 0.9033], ["O", 0.1603, 0.675, 0.8179], ["Mg", 0.7121, 0.9986, 0.8269], ["O", 0.1804, 0.5135, 0.9124], ["Mg", 0.4967, 0.6545, 0.8614], ["Ti", 0.6511, 0.4807, 0.6949], ["O", 0.8453, 0.176, 0.6756], ["O", 0.6706, 0.8386, 0.9622], ["Mg", 0.4908, 0.358, 0.9299], ["O", 0.1761, 0.8398, 0.9612], ["O", 0.1513, 0.0019, 0.7297], ["O", 0.3326, 0.3649, 0.91], ["O", 0.4856, 0.6397, 0.7243], ["Mg", 0.6655, 0.1262, 0.7], ["Ti", 0.8883, 0.664, 0.7503], ["Ti", 0.0024, 0.7196, 0.8202], ["O", 0.3418, 0.1802, 0.961], ["Mg", 0.006, 0.337, 0.9351], ["O", 0.9897, 0.4966, 0.9603], ["Ti", 0.1831, 0.4894, 0.8168], ["Ti", 0.259, 0.0553, 0.8674], ["O", 0.6935, 0.531, 0.9045], ["Ti", 0.5737, 0.2022, 0.8218], ["O", 0.895, 0.5374, 0.8436], ["O", 0.5112, 0.0117, 0.9631], ["O", 0.211, 0.29, 0.7281], ["O", 0.6246, 0.3406, 0.8561]]}, "definitions": "The barrier for holes is the channel's valence edge less the insulator's, and that for electrons is the insulator's conduction edge less the channel's. By our own rule, the glass's valence edge passes over one filled level for every 20 anions, which in oxides usually puts it 0.2 to 0.7 eV under the highest, and with nitrogen can put it further. Its conduction edge passes over up to as many empty levels that are spread over fewer than ten atoms.", "run_times": ["r²SCAN and HSE06 on the channel's crystal (8 atoms): 8 s on 16 vCPUs (Intel Xeon).", "melt, quench and vibrations of the glass with PET-MAD, 6 runs (112 atoms): 1,407 to 3,600 s each on 4 vCPUs (AMD EPYC, Intel Xeon).", "r²SCAN relaxation of the glass in the DFT code, 6 runs (112 atoms): 219 to 742 s each on 16 vCPUs (AMD EPYC, Intel Xeon).", "levels of the glass in the DFT code, once with HSE06 and twice with dielectric-dependent PBE0, 6 runs (112 atoms): 302 to 437 s each on 16 vCPUs (AMD EPYC).", "melt and quench of the insulator on the channel with PET-MAD, 10 runs (284 atoms): 1,394 to 3,606 s each on 16 vCPUs (AMD EPYC).", "r²SCAN relaxation of the stack in the DFT code, 10 runs (380 atoms): 196 to 665 s each on 16 vCPUs (AMD EPYC, Intel Xeon)."]}